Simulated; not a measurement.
{"formula": "CrRu4Ga3", "space_group": "I4/mmm", "property": "magnetic ordering temperature, exchange couplings and magnons", "method": {"name": "r²SCAN linear response, with a classical Monte Carlo", "program": "The DFT code and UppASD 6.0.2"}, "notes": ["The spins are turned slightly, with all the electrons free to relax, and the energy is mapped on E = −Σ J e·e over pairs of unit vectors, so a positive J favours parallel spins.", "The model leaves out anisotropy, which can hold a collinear order against a small gain.", "The Curie–Weiss temperature is much rougher than an ordering temperature, and can have the wrong sign where couplings compete.", "A coupling's neighbours are the number of such pairs that an atom of its first site has, on average.", "The remaining notes are on the crystal's structure and ground state.", "r²SCAN puts the magnetic metals Cr, Fe and Co too low in energy beside many of their compounds, so one that has been made can seem unstable, most of all where that element is among its competing phases.", "r²SCAN can give a metal moments that are too large, or that the real one lacks, and can choose the wrong order."], "caution": "Some of these results are doubtful; see the notes after them.", "structure": {"cell": {"a": 4.243, "c": 11.956}, "sites": [["Cr", "2a", 0, 0, 0], ["Ru", "8g", 0, 0.5, 0.1268], ["Ga", "2b", 0, 0, 0.5], ["Ga", "4e", 0, 0, 0.249]], "relaxed_in": "r²SCAN", "starting_structure": "a calculated one from the Alexandria database"}, "values": {"curie_temperature_K": null, "mean_field_temperature_K": null, "curie_weiss_temperature_K": 78, "model_keeps_the_order": false, "magnon_bandwidth_meV": null, "mean_spins_by_hirshfeld_partitioning_μB": {"Cr": 2.46}, "chief_couplings": [{"pair": "Cr–Cr", "distance_Å": 4.24, "neighbours": 4, "J_meV": -2.23}, {"pair": "Cr–Cr", "distance_Å": 6.0, "neighbours": 4, "J_meV": 3.29}, {"pair": "Cr–Cr", "distance_Å": 6.69, "neighbours": 8, "J_meV": 0.56}, {"pair": "Cr–Cr", "distance_Å": 8.99, "neighbours": 16, "J_meV": 0.64}, {"pair": "Cr–Cr", "distance_Å": 9.49, "neighbours": 8, "J_meV": 0.17}, {"pair": "Cr–Cr", "distance_Å": 11.96, "neighbours": 2, "J_meV": -0.97}]}, "ground_state": {"method": "r²SCAN", "program": "dft", "energy_above_hull_meV_per_atom": 2, "magnetic_order": "ferromagnetic"}, "notes_on_the_results": {"notes": ["In this calculation it is a metal. The moment on Ru (0.30 μB) counts as induced, and not as a spin. Induced moments are by Hirshfeld's partitioning. The spins of Cr are given the atoms' own moments, by Hirshfeld's partitioning, since the DFT code's figure for the moment that turns with each is much smaller, or of the other sign. The magnons depend on that choice, and are rough.", "All of one atom's couplings add up to: Cr +20.2 meV. The model fades them out between 12 and 24 Å, and each sum is of the faded ones, though the chief couplings are given whole.", "Cooled in UppASD, the model ends in a spiral with a period of about 5.8 Å, 1.9 meV per spin below this order. That gain is 15.9% of the cooled state's energy. In that state the Cr–Cr pairs at 4.24 Å that are parallel in this order have a mean cosine of −1.00, and the Cr–Cr pairs at 8.99 Å that are parallel in this order have a mean cosine of 0.00.", "In a classical Monte Carlo (UppASD) the cooled state orders at 70 K, against 93 K in mean field. Since that state isn't the collinear order that was calculated, neither of its temperatures is given as a value. Couplings from small turns may not hold so far from the calculated order, so they suggest only that turning some spins would lower it.", "The response is on a k-mesh of 864 points, with a smearing of 0.1 eV.", "A metal's distant couplings converge slowly. In our test on 142 metals of up to 16 atoms, by the force theorem, a k-mesh 1.5 times as fine, with the couplings faded out by 36 Å, changed the mean-field temperature by a median 1%. It changed those stiffnesses and magnon speeds that we would give as values by a median 3%, and one in ten by over 14%, and it reversed the order's stability against small turns in 9 of the metals."]}, "run_times": {"this_property": ["r²SCAN single point (8 atoms, 147 k-points, spin-polarised, light settings): 10 s on 4 vCPUs (AMD EPYC).", "r²SCAN single point with exchange couplings (8 atoms, 864 k-points, spin-polarised): 3.6 min on 8 vCPUs (Intel Xeon).", "UppASD, classical Heisenberg Monte Carlo temperature scan with the model's ground state (1 spin and 250 couplings per cell, supercells of some thousands of spins): 6.5 min on 2 vCPUs (AMD EPYC).", "Together these used 42 vCPU-minutes."]}}